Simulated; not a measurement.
{"formula": "Pr2Zr2O5Se2", "space_group": "I4/mmm", "property": "band gap", "method": {"name": "HSE06, without phonons or spin–orbit coupling", "program": "our DFT code", "known_error": "In our tests on six semiconductors with 4f electrons in the core, HSE06's gap was narrower than the measured one, mostly an edge of absorption, by 0.35 eV on average and by up to 0.6."}, "notes": ["Real 4f levels can lie within the gap, and absorb light below it.", "Coordinates of k are in the reciprocal axes of the conventional cell.", "The remaining notes are on the crystal's structure and ground state.", "Pr is calculated as trivalent, with its 4f electrons held in the core, so their moment and levels are left out. Its PAW file is pslibrary's, regenerated with an added f projector that was set by agreement with VASP.", "Pr's filled 4f level can really lie above the anions' bands, and narrow the gap greatly. Pr₂O₃'s measured optical gap is 3.9 eV (quoted by Boust et al., arXiv:2110.00400), while in our test HSE06 gave 5.3 with Pr's 4f shell frozen."], "values": {"band_gap_eV": 2.79, "gap_type": "direct", "valence_top_at": "zone-boundary point k = (0, 0, 1)", "conduction_bottom_at": "zone-boundary point k = (0, 0, 1)", "least_direct_gap_eV": 2.79}, "structure": {"cell": {"a": 4.05, "c": 24.829}, "sites": [["Pr", "4e", 0, 0, 0.3347], ["Zr", "4e", 0, 0, 0.0786], ["O", "2a", 0, 0, 0], ["O", "8g", 0, 0.5, 0.1004], ["Se", "4e", 0, 0, 0.2051]], "relaxed_in": "r²SCAN", "starting_structure": "a calculated one from the Alexandria database"}, "ground_state": {"method": "r²SCAN", "program": "our DFT code", "energy_above_hull_meV_per_atom": 7, "band_gap_eV": 2.21, "magnetic_order_without_4f_moments": "none"}, "run_times": {"this_property": ["Our DFT code, HSE06 single point with band energies (11 atoms, 49 k-points, bands at 1 k-point): 50 s on 16 vCPUs (Intel Xeon)."]}}